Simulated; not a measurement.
{"formula": "C12H8B2Br2O2", "space_group": "P2_1/c", "property": "orbital make-up of the electronic states", "method": {"name": "r²SCAN+rVV10, with Löwdin's projections of the states", "program": "our DFT code", "known_error": "In our tests on 61 crystals, our DFT code and VASP agreed within 0.05 eV on a centre and 1 point on a share nine times in ten, but another choice of orbitals often changes a share by 10 to 60% of itself, and typically moves a centre by 0.1 eV, or by 0.3 for an early metal's d and 0.7 for a metal's p."}, "notes": ["Our DFT code projects the states on free atoms' orbitals, made orthogonal by Löwdin's method, and our own script averages over energy, so counts and shares are approximate.", "A shell's centre is the mean energy of the middle 80% of its filled states, over all its element's atoms, and its marks are the means around their 10% and 90% points. Its count includes its share of the bonds, so a formally empty shell has one too.", "What a shell has below the lowest energy that is counted, as in the 2s bands of N, O and F, is left out, so its count can be short.", "Energies are from the valence-band top, and states are counted down to −12 eV. A shell may have gaps between its marks, so its centre is a mean and needn't be a level. Weight in a distant band can pull a mark far out, and the centre too.", "The shares of the highest filled and the lowest empty state are means over any states that are degenerate with them. Those within 0.3 eV can differ, since a flatter band nearby can outweigh that state.", "The rest of the states lies in shells that aren't named, such as most elements' outer s, or in no orbital, as between the atoms.", "These states are calculated without spin–orbit coupling, which would split Br 4p.", "The remaining notes are on the crystal's structure and ground state.", "In a crystal of molecules, the gap in r²SCAN+rVV10 was typically 35 to 45% narrower than by G₀W₀ in our tests."], "values": {"filled_shells": {"C 2p": {"electrons_per_atom": 2.8, "centre_eV": -4.12, "lower_mark_eV": -8.9, "upper_mark_eV": -0.6}, "H 1s": {"electrons_per_atom": 0.6, "centre_eV": -5.65, "lower_mark_eV": -9.3, "upper_mark_eV": -2.6}, "B 2p": {"electrons_per_atom": 1.5, "centre_eV": -4.11, "lower_mark_eV": -8.5, "upper_mark_eV": -1.3}, "O 2p": {"electrons_per_atom": 4.9, "centre_eV": -4.44, "lower_mark_eV": -8.3, "upper_mark_eV": -1.7}, "Br 4p": {"electrons_per_atom": 5.0, "centre_eV": -2.33, "lower_mark_eV": -5.3, "upper_mark_eV": -0.6}}, "shares_within_0.3_eV_of_the_valence_band_top_percent": {"C 2p": 67, "Br 4p": 30, "O 2p": 2, "B 2p": 1, "the rest": 1}, "shares_within_0.3_eV_of_the_conduction_band_bottom_percent": {"C 2p": 57, "B 2p": 29, "O 2p": 11, "the rest": 3}, "shares_of_the_highest_filled_state_percent": {"C 2p": 71, "Br 4p": 28, "O 2p": 1}, "shares_of_the_lowest_empty_state_percent": {"C 2p": 57, "B 2p": 28, "O 2p": 11, "H 1s": 1, "the rest": 4}}, "structure": {"cell": {"a": 8.937, "b": 3.848, "c": 17.956, "beta": 112.75}, "sites": [["C", "4e", 0.0578, 0.1716, 0.4138], ["C", "4e", 0.1004, 0.0908, 0.3492], ["C", "4e", 0.1708, 0.1712, 0.9817], ["C", "4e", 0.2561, 0.1657, 0.3548], ["C", "4e", 0.3274, 0.094, 0.9869], ["C", "4e", 0.3751, 0.1801, 0.9224], ["H", "4e", 0.0134, 0.5304, 0.7955], ["H", "4e", 0.064, 0.6143, 0.0902], ["H", "4e", 0.1383, 0.1054, 0.0322], ["H", "4e", 0.4501, 0.6823, 0.164], ["B", "4e", 0.4444, 0.5991, 0.5646], ["O", "4e", 0.3755, 0.6949, 0.6171], ["Br", "4e", 0.2951, 0.0421, 0.2598]], "relaxed_in": "r²SCAN+rVV10", "starting_structure": "a measured one from the Crystallography Open Database"}, "ground_state": {"method": "r²SCAN+rVV10", "program": "our DFT code", "energy_above_hull_meV_per_atom": 257, "magnetic_order": "none"}, "run_times": {"this_property": ["Our DFT code, r²SCAN+rVV10 single point with density of states (52 atoms, 63 k-points, 420-point k-mesh for the density of states): 90 s on 16 vCPUs (AMD EPYC)."]}}